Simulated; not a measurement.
{"material": "amorphous Nd₀.₆Sc₀.₄O₁.₂₉N₀.₁₄ on monolayer WSe₂", "family": "amorphous insulators on monolayer channels", "design": {"channel": "WSe2", "host": "Nd", "guest": "Sc", "share": 0.4, "nitrogen": 0.1}, "what": "one periodic stack of amorphous Nd₀.₆Sc₀.₄O₁.₂₉N₀.₁₄ and monolayer WSe₂, with two interfaces", "formula": "Nd30Sc20W12H8N8O67Se24", "method": "A stack is periodic, with one perfect trigonal prismatic sheet of 12 formula units between the two faces of a film of the insulator. The film was melted and quenched alone by the learned potential PET-MAD, with every mass set to 25 u, and four hydrogens on each face, which extra anions balance (two H₂O in an oxide). Restraints kept it within 21 Å, the anions apart, and each hydrogen on an anion near its face. That potential, with D3's dispersion, laid the sheet on the film and set the stack's height. Then r²SCAN+rVV10 relaxed its atoms for up to about eight steps at Γ, and r²SCAN at one other k-point lined up the sheet and the film's middle by the potentials at their atoms. The insulator's edges are medians over 6 cells of the glass alone, which PET-MAD quenched and r²SCAN relaxed. They are from PBE0 with 1/ε∞ of exact exchange, in one snapshot of PET-MAD's zero-point and 300 K vibrations. The sheet is cut from the 2H crystal, as r²SCAN+rVV10 relaxes that. Its edges are the free sheet's in HSE06, each moved as spin–orbit coupling moves r²SCAN's. The code is our DFT code, but for the crystal, the spin–orbit shifts and the glass's ε∞, which are VASP's.", "check_against_measurements": {"summary": "This method failed its check, against 20 barriers for holes by photoemission on MoS₂ and WS₂ of one or more layers. A change of insulator was 1.31 eV off (root mean square), where 0.5 was allowed and predicting no change gives 1.28. The values were 1.0 eV off, and the worst, one each of TiO₂ and ZnO, 2.5 eV. Three changes of channel on silica were 0.95 eV off, against 0.57. Six conduction edges by internal photoemission were from 0.4 eV too low to 1.4 eV too high. These figures are from before hydrogen was tethered to the anions in the melt. The channel's gap, which the barrier for electrons subtracts, is unchecked, as are the density, the permittivity and the bonds.", "properties": {}}, "known_limit": "Where our DFT code holds a lanthanide's 4f shell in the core, it uses pslibrary's PAW files with an added f projector. That projector was set by agreement with VASP, so a repeat in VASP isn't wholly independent.", "caveats": ["The barriers rest on the dipoles of the film's faces, which the potential and the assumed amount of hydrogen set, and the standard errors leave that out. The potential feels no long-range field, and nothing keeps a film unpolarised. So a stack's barriers are for the film's middle, between faces whose own can differ by 2 eV. An insulator that is grown on a sheet may meet it quite differently, and its screening of the sheet's gap isn't included.", "A stack has a gap if r²SCAN gives it over 0.3 eV at its one k-point. The others are averaged in, and the mean is unsound if they are the majority.", "The learned potential treated Nd as La. DFT has Nd with its 4f shell in the core, so the edges leave out any 4f levels.", "By our own rule, a cell is partly crystallised if its cations' strongest Bragg peak is over half a perfect crystal's. Glassy ones have 0.15 to 0.4 of it, and some lie between.", "The hybrid's gaps of these glasses can miss those of real films by about 2 eV either way. Silica's is 9.9 eV against a measured 8.9 (Afanas'ev and Stesmans, 2000).", "The quick quench leaves defects in some films, such as molecules of water, or silicon with under four anions."], "this_stack": {"electron_barrier_ev": 2.259, "hole_barrier_ev": 0.17, "r2scan_gap_at_one_k_point_ev": 0.965}, "mean_of_all_stacks": {"electron_barrier_ev": 2.595, "hole_barrier_ev": -0.166, "percent_with_a_gap": 86.667}, "partly_crystallised": false, "strongest_bragg_peak_of_the_cations": 0.191, "closest_pair_across_without_hydrogen": {"atoms": "Se–N", "angstrom": 2.76}, "hydrogens_on_no_anion": 0, "oxygens_with_two_or_more_hydrogens": 0, "quench_ps": 15.3, "structure_from_learned_potential": {"lattice_angstrom": [[11.424, 0.0, 0.0], [-5.712, 9.894, 0.0], [0.0, 0.0, 26.192]], "sites_fractional": [["W", 0.167, 0.6225, 0.0738], ["Se", 0.8316, 0.2869, 0.0097], ["Se", 0.8352, 0.289, 0.1374], ["W", 0.3336, 0.9562, 0.0736], ["Se", 0.9996, 0.6213, 0.0108], ["Se", 0.0003, 0.6215, 0.1376], ["W", 0.1656, 0.1191, 0.0724], ["Se", 0.8324, 0.7868, 0.0114], ["Se", 0.8347, 0.7878, 0.1392], ["W", 0.333, 0.4547, 0.0732], ["Se", 0.9969, 0.1187, 0.0098], ["Se", 0.0011, 0.1206, 0.136], ["W", 0.4981, 0.786, 0.0754], ["Se", 0.1671, 0.4557, 0.0097], ["Se", 0.1667, 0.4551, 0.1358], ["W", 0.5007, 0.2878, 0.0734], ["Se", 0.1668, 0.9532, 0.0093], ["Se", 0.1673, 0.9555, 0.1371], ["W", 0.668, 0.6207, 0.0752], ["Se", 0.3339, 0.2879, 0.0095], ["Se", 0.3302, 0.286, 0.1351], ["W", 0.8332, 0.9526, 0.075], ["Se", 0.5024, 0.6214, 0.0119], ["Se", 0.4984, 0.6183, 0.1383], ["W", 0.6666, 0.1229, 0.0745], ["Se", 0.335, 0.7891, 0.0109], ["Se", 0.3316, 0.7896, 0.1378], ["W", 0.8331, 0.454, 0.0738], ["Se", 0.5012, 0.1215, 0.01], ["Se", 0.4992, 0.1217, 0.1376], ["W", 0.0009, 0.7888, 0.0741], ["Se", 0.6671, 0.4553, 0.0104], ["Se", 0.6668, 0.4528, 0.1378], ["W", 0.9991, 0.2876, 0.0728], ["Se", 0.665, 0.9522, 0.0133], ["Se", 0.6665, 0.9552, 0.1381], ["O", 0.8055, 0.6162, 0.4183], ["O", 0.2564, 0.447, 0.3432], ["O", 0.3564, 0.8925, 0.7461], ["O", 0.7278, 0.2405, 0.2795], ["Nd", 0.2571, 0.7719, 0.6709], ["O", 0.6003, 0.1718, 0.7146], ["Sc", 0.4931, 0.9214, 0.866], ["Sc", 0.2824, 0.8419, 0.4399], ["Nd", 0.3465, 0.3829, 0.465], ["Nd", 0.4644, 0.6144, 0.8194], ["Nd", 0.1539, 0.641, 0.8916], ["O", 0.0472, 0.0003, 0.7662], ["Nd", 0.1285, 0.2121, 0.8006], ["Nd", 0.8927, 0.2286, 0.4473], ["N", 0.3663, 0.7139, 0.4646], ["O", 0.5361, 0.5688, 0.4127], ["O", 0.1563, 0.2597, 0.7092], ["O", 0.0134, 0.7645, 0.888], ["O", 0.5756, 0.1055, 0.8193], ["O", 0.6564, 0.9452, 0.7069], ["O", 0.7226, 0.2576, 0.4055], ["O", 0.7094, 0.4287, 0.7751], ["O", 0.3912, 0.5315, 0.6526], ["Sc", 0.7349, 0.3827, 0.5199], ["O", 0.1669, 0.1881, 0.3062], ["Sc", 0.5969, 0.3026, 0.2883], ["Sc", 0.6722, 0.5889, 0.4719], ["O", 0.041, 0.3344, 0.5573], ["O", 0.01, 0.0569, 0.3931], ["Sc", 0.5504, 0.994, 0.7549], ["O", 0.4729, 0.1544, 0.3328], ["Nd", 0.5886, 0.7336, 0.659], ["Sc", 0.7916, 0.3323, 0.7243], ["N", 0.2979, 0.6342, 0.2489], ["O", 0.2954, 0.8543, 0.8633], ["O", 0.4916, 0.9821, 0.4265], ["Nd", 0.4908, 0.2597, 0.7901], ["O", 0.2318, 0.9547, 0.3847], ["Nd", 0.3907, 0.6492, 0.38], ["O", 0.1153, 0.5938, 0.6062], ["Nd", 0.8791, 0.4794, 0.3782], ["Nd", 0.7944, 0.8825, 0.7721], ["O", 0.8094, 0.8095, 0.354], ["O", 0.1343, 0.3617, 0.4417], ["Nd", 0.7958, 0.2241, 0.8572], ["Nd", 0.528, 0.7889, 0.2545], ["Nd", 0.9121, 0.6202, 0.6143], ["O", 0.3967, 0.952, 0.6108], ["Nd", 0.4901, 0.4043, 0.5976], ["O", 0.1516, 0.7566, 0.5047], ["O", 0.0424, 0.6471, 0.8062], ["O", 0.6132, 0.358, 0.8718], ["O", 0.528, 0.6221, 0.3037], ["O", 0.9481, 0.2608, 0.351], ["Nd", 0.2475, 0.9781, 0.5576], ["Sc", 0.9268, 0.3253, 0.283], ["O", 0.9293, 0.4714, 0.4767], ["O", 0.1178, 0.8351, 0.6984], ["Nd", 0.6413, 0.0526, 0.3473], ["N", 0.4859, 0.7422, 0.8965], ["O", 0.984, 0.8725, 0.4702], ["O", 0.0373, 0.8622, 0.5961], ["Nd", 0.6011, 0.1426, 0.6261], ["O", 0.6197, 0.6556, 0.7373], ["O", 0.8724, 0.0603, 0.5047], ["Sc", 0.2688, 0.0912, 0.3291], ["O", 0.6666, 0.0389, 0.9063], ["O", 0.7379, 0.9702, 0.2847], ["O", 0.8381, 0.2318, 0.6518], ["Nd", 0.3021, 0.42, 0.2635], ["N", 0.8528, 0.5037, 0.6874], ["Sc", 0.6642, 0.6155, 0.3525], ["O", 0.6744, 0.3586, 0.592], ["O", 0.1873, 0.5605, 0.7141], ["Sc", 0.8225, 0.0415, 0.6589], ["Sc", 0.3538, 0.4025, 0.712], ["O", 0.9258, 0.4519, 0.8828], ["O", 0.6892, 0.614, 0.6336], ["O", 0.1321, 0.9275, 0.2883], ["Sc", 0.9735, 0.6833, 0.4704], ["O", 0.9268, 0.3213, 0.7722], ["Nd", 0.8205, 0.5666, 0.8495], ["O", 0.4376, 0.8394, 0.3264], ["O", 0.4454, 0.3071, 0.2479], ["N", 0.3636, 0.3803, 0.7884], ["Sc", 0.1304, 0.2657, 0.3712], ["O", 0.2665, 0.1077, 0.8362], ["Nd", 0.0936, 0.0204, 0.673], ["O", 0.0492, 0.2849, 0.2394], ["Nd", 0.9459, 0.9866, 0.2997], ["N", 0.9867, 0.1014, 0.6086], ["O", 0.728, 0.7262, 0.8427], ["O", 0.11, 0.6815, 0.3982], ["Nd", 0.1681, 0.8779, 0.7925], ["O", 0.2866, 0.1825, 0.6066], ["O", 0.7219, 0.1934, 0.5247], ["N", 0.9885, 0.5297, 0.2935], ["O", 0.8794, 0.0622, 0.8411], ["Nd", 0.165, 0.5528, 0.5147], ["O", 0.5738, 0.8639, 0.8067], ["Sc", 0.8643, 0.1642, 0.5644], ["Nd", 0.4951, 0.1865, 0.4274], ["O", 0.8236, 0.612, 0.5253], ["Sc", 0.1595, 0.2302, 0.5648], ["O", 0.2909, 0.2167, 0.4002], ["O", 0.701, 0.9658, 0.5974], ["O", 0.3147, 0.0203, 0.4771], ["O", 0.7011, 0.7788, 0.4867], ["O", 0.8539, 0.8938, 0.6845], ["Sc", 0.0858, 0.5129, 0.7781], ["Nd", 0.5828, 0.9056, 0.4882], ["O", 0.5027, 0.3647, 0.6931], ["Nd", 0.1835, 0.7623, 0.3116], ["N", 0.5614, 0.3825, 0.4929], ["Sc", 0.155, 0.0362, 0.4395], ["O", 0.3198, 0.4215, 0.5479], ["O", 0.2143, 0.5292, 0.8318], ["Nd", 0.0825, 0.4006, 0.6508], ["O", 0.6921, 0.4671, 0.3279], ["Nd", 0.7417, 0.8881, 0.901], ["Nd", 0.8768, 0.8883, 0.5521], ["Sc", 0.6877, 0.5258, 0.7083], ["O", 0.7321, 0.9889, 0.4158], ["Sc", 0.841, 0.8957, 0.4238], ["O", 0.1826, 0.1496, 0.5035], ["H", 0.9267, 0.5464, 0.2697], ["H", 0.4173, 0.2605, 0.2156], ["H", 0.0304, 0.2687, 0.2035], ["H", 0.2027, 0.5874, 0.2335], ["H", 0.4549, 0.7021, 0.9321], ["H", 0.5717, 0.3325, 0.9049], ["H", 0.2799, 0.0849, 0.8703], ["H", 0.0315, 0.8228, 0.917]]}, "structure_after_r2scan": {"lattice_angstrom": [[11.424, 0.0, 0.0], [-5.712, 9.894, 0.0], [0.0, 0.0, 26.192]], "sites_fractional": [["W", 0.156, 0.5888, 0.0705], ["Se", 0.8213, 0.2533, 0.0066], ["Se", 0.8235, 0.2545, 0.1352], ["W", 0.3221, 0.9214, 0.0696], ["Se", 0.9877, 0.5867, 0.007], ["Se", 0.9898, 0.5878, 0.1348], ["W", 0.1542, 0.0861, 0.0703], ["Se", 0.8217, 0.7539, 0.0074], ["Se", 0.823, 0.7528, 0.1352], ["W", 0.3229, 0.4218, 0.0707], ["Se", 0.986, 0.0857, 0.007], ["Se", 0.9894, 0.0883, 0.1347], ["W", 0.486, 0.7505, 0.0717], ["Se", 0.1561, 0.4217, 0.0063], ["Se", 0.1578, 0.4244, 0.1338], ["W", 0.4894, 0.2541, 0.0706], ["Se", 0.155, 0.921, 0.0062], ["Se", 0.1565, 0.9208, 0.1344], ["W", 0.6552, 0.5868, 0.0712], ["Se", 0.3221, 0.2538, 0.0068], ["Se", 0.3203, 0.2526, 0.1334], ["W", 0.8216, 0.9193, 0.0722], ["Se", 0.4893, 0.586, 0.0074], ["Se", 0.4878, 0.5864, 0.136], ["W", 0.6558, 0.0884, 0.0713], ["Se", 0.3227, 0.7543, 0.0064], ["Se", 0.3214, 0.754, 0.1348], ["W", 0.8233, 0.4198, 0.071], ["Se", 0.4908, 0.0885, 0.0064], ["Se", 0.4875, 0.0869, 0.1346], ["W", 0.9902, 0.7547, 0.0706], ["Se", 0.6569, 0.4213, 0.0073], ["Se", 0.6561, 0.4198, 0.1347], ["W", 0.9887, 0.255, 0.0704], ["Se", 0.6535, 0.9184, 0.0096], ["Se", 0.6532, 0.9192, 0.1355], ["O", 0.7988, 0.6263, 0.4202], ["O", 0.2448, 0.4796, 0.3438], ["O", 0.3708, 0.8838, 0.7425], ["O", 0.7337, 0.2651, 0.2844], ["Nd", 0.2723, 0.7806, 0.6639], ["O", 0.6103, 0.177, 0.7224], ["Sc", 0.5087, 0.9295, 0.869], ["Sc", 0.2815, 0.8598, 0.4465], ["Nd", 0.3453, 0.3952, 0.4693], ["Nd", 0.48, 0.6142, 0.8187], ["Nd", 0.1647, 0.6454, 0.8867], ["O", 0.0454, 0.972, 0.7672], ["Nd", 0.1379, 0.1852, 0.8003], ["Nd", 0.8865, 0.2419, 0.4476], ["N", 0.362, 0.7295, 0.4674], ["O", 0.5275, 0.5773, 0.4156], ["O", 0.161, 0.2292, 0.7152], ["O", 0.0119, 0.7367, 0.9034], ["O", 0.5933, 0.1142, 0.823], ["O", 0.6625, 0.9409, 0.7099], ["O", 0.7152, 0.2704, 0.4063], ["O", 0.7292, 0.4473, 0.7749], ["O", 0.4119, 0.5273, 0.6559], ["Sc", 0.728, 0.3877, 0.5177], ["O", 0.167, 0.2143, 0.3097], ["Sc", 0.5983, 0.3214, 0.2908], ["Sc", 0.6684, 0.6026, 0.474], ["O", 0.0333, 0.3476, 0.5595], ["O", 0.0094, 0.0828, 0.397], ["Sc", 0.5623, 0.9946, 0.7576], ["O", 0.4705, 0.1724, 0.3347], ["Nd", 0.599, 0.7322, 0.6621], ["Sc", 0.7948, 0.34, 0.7349], ["N", 0.3321, 0.6281, 0.2234], ["O", 0.308, 0.866, 0.8642], ["O", 0.4858, 0.994, 0.4262], ["Nd", 0.5072, 0.2725, 0.794], ["O", 0.2328, 0.975, 0.3877], ["Nd", 0.3949, 0.6676, 0.3856], ["O", 0.1092, 0.6142, 0.6027], ["Nd", 0.8701, 0.4909, 0.3815], ["Nd", 0.8029, 0.8802, 0.7708], ["O", 0.8031, 0.8262, 0.3598], ["O", 0.1355, 0.3827, 0.4452], ["Nd", 0.8182, 0.2214, 0.8559], ["Nd", 0.5332, 0.7999, 0.2623], ["Nd", 0.9139, 0.6408, 0.6107], ["O", 0.4019, 0.9753, 0.6109], ["Nd", 0.488, 0.416, 0.5968], ["O", 0.1473, 0.7712, 0.5086], ["O", 0.0576, 0.6493, 0.8059], ["O", 0.6171, 0.3903, 0.8705], ["O", 0.5236, 0.631, 0.3075], ["O", 0.9473, 0.2838, 0.3556], ["Nd", 0.2469, 0.9972, 0.5611], ["Sc", 0.9339, 0.352, 0.2874], ["O", 0.9248, 0.4793, 0.4756], ["O", 0.1318, 0.8394, 0.6933], ["Nd", 0.6334, 0.0709, 0.3495], ["N", 0.5043, 0.7436, 0.8974], ["O", 0.9832, 0.8886, 0.4706], ["O", 0.0358, 0.8734, 0.596], ["Nd", 0.5945, 0.177, 0.6344], ["O", 0.6358, 0.6567, 0.7405], ["O", 0.8646, 0.0668, 0.5018], ["Sc", 0.2662, 0.116, 0.3336], ["O", 0.6836, 0.0441, 0.9092], ["O", 0.7344, 0.99, 0.2879], ["O", 0.8072, 0.2041, 0.6373], ["Nd", 0.3089, 0.4362, 0.2696], ["N", 0.8595, 0.4772, 0.6792], ["Sc", 0.6646, 0.6301, 0.3576], ["O", 0.6672, 0.3682, 0.5889], ["O", 0.185, 0.5652, 0.707], ["Sc", 0.8099, 0.029, 0.6537], ["Sc", 0.3512, 0.3834, 0.7111], ["O", 0.935, 0.4468, 0.8823], ["O", 0.6997, 0.6144, 0.6365], ["O", 0.1173, 0.9482, 0.2953], ["Sc", 0.9736, 0.701, 0.471], ["O", 0.9415, 0.3272, 0.7728], ["Nd", 0.8376, 0.5736, 0.8496], ["O", 0.4195, 0.8395, 0.325], ["O", 0.447, 0.3303, 0.2493], ["N", 0.3741, 0.3812, 0.7886], ["Sc", 0.132, 0.2969, 0.3751], ["O", 0.2863, 0.0962, 0.8272], ["Nd", 0.0843, 0.0151, 0.6727], ["O", 0.0597, 0.3258, 0.2399], ["Nd", 0.9418, 0.0089, 0.3112], ["N", 0.9797, 0.1034, 0.6066], ["O", 0.7531, 0.7312, 0.8421], ["O", 0.0949, 0.7022, 0.4055], ["Nd", 0.1834, 0.8715, 0.782], ["O", 0.2895, 0.1979, 0.6099], ["O", 0.7164, 0.1962, 0.5198], ["N", 0.9968, 0.5577, 0.3001], ["O", 0.9035, 0.0703, 0.8407], ["Nd", 0.1574, 0.5636, 0.5128], ["O", 0.6014, 0.8764, 0.8121], ["Sc", 0.8622, 0.1761, 0.5633], ["Nd", 0.4872, 0.1967, 0.4284], ["O", 0.8201, 0.6244, 0.527], ["Sc", 0.1594, 0.2489, 0.5702], ["O", 0.2909, 0.2352, 0.4028], ["O", 0.6925, 0.9122, 0.5961], ["O", 0.3134, 0.039, 0.4806], ["O", 0.6966, 0.7934, 0.485], ["O", 0.8561, 0.8925, 0.6843], ["Sc", 0.1073, 0.5169, 0.7751], ["Nd", 0.5888, 0.9277, 0.489], ["O", 0.5133, 0.3556, 0.6927], ["Nd", 0.169, 0.7916, 0.3252], ["N", 0.5556, 0.392, 0.4919], ["Sc", 0.153, 0.0572, 0.444], ["O", 0.3209, 0.4381, 0.5507], ["O", 0.2454, 0.5546, 0.8274], ["Nd", 0.0283, 0.4212, 0.648], ["O", 0.6937, 0.4851, 0.3301], ["Nd", 0.7506, 0.8873, 0.8972], ["Nd", 0.8746, 0.9012, 0.551], ["Sc", 0.6912, 0.5232, 0.7061], ["O", 0.7275, 0.0095, 0.4148], ["Sc", 0.8386, 0.9195, 0.429], ["O", 0.1808, 0.1686, 0.5075], ["H", 0.9375, 0.5725, 0.2741], ["H", 0.4072, 0.2736, 0.2198], ["H", 0.0309, 0.2489, 0.2178], ["H", 0.2357, 0.6117, 0.22], ["H", 0.4673, 0.7023, 0.9325], ["H", 0.5755, 0.3658, 0.9036], ["H", 0.2988, 0.0506, 0.8565], ["H", 0.0646, 0.834, 0.9034]]}, "definitions": "The barrier for holes is the channel's valence edge less the insulator's, and that for electrons is the insulator's conduction edge less the channel's. By our own rule, the glass's valence edge passes over one filled level for every 20 anions, which in oxides usually puts it 0.2 to 0.7 eV under the highest, and with nitrogen can put it further. Its conduction edge passes over up to as many empty levels that are spread over fewer than ten atoms.", "run_times": ["r²SCAN and HSE06 on the channel in our DFT code, 2 runs (3 to 12 atoms): 24 to 45 s each on 16 vCPUs (AMD EPYC, Intel Xeon).", "melt, quench and vibrations of the glass with PET-MAD, 6 runs (97 atoms): 1,267 to 1,972 s each on 4 vCPUs (AMD EPYC, Intel Xeon).", "r²SCAN relaxation of the glass in our DFT code, 6 runs (97 atoms): 132 to 431 s each on 16 vCPUs (AMD EPYC, Intel Xeon).", "levels of the glass in our DFT code, once with HSE06 and twice with dielectric-dependent PBE0, 6 runs (97 atoms): 214 to 606 s each on 16 vCPUs (AMD EPYC, Intel Xeon).", "melt and quench of the film with PET-MAD, 16 runs (133 atoms): 885 to 2,456 s each on 4 vCPUs (AMD EPYC, Intel Xeon).", "relaxation of the sheet on the film with PET-MAD and D3, 16 runs (169 atoms): 259 to 741 s each on 4 vCPUs (AMD EPYC, Intel Xeon).", "r²SCAN+rVV10 relaxation of the stack in our DFT code, 15 runs (169 atoms): 97 to 375 s each on 16 vCPUs (AMD EPYC, Intel Xeon).", "r²SCAN+rVV10 relaxation of the stack in our DFT code, with no result as it stopped with an error, 2 runs: 35 to 36 s each on 16 vCPUs (AMD EPYC)."]}